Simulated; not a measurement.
{"formula": "Rb3K(CO3)2", "space_group": "P-3m1", "property": "relaxed structure and formation energy", "method": {"name": "r²SCAN", "program": "dft", "known_error": "On oxides and halides in our tests, it missed measured formation enthalpies by 0.07 eV per atom and volumes by 1% on average. Its competing phases and elements may have used any of our builds. Put on one zero, their energies agreed within 0.13 meV per atom in nine of ten, but about one magnetic run in fifty ended in another state."}, "notes": ["A learned potential took the relaxation's first steps, and DFT finished it. No distortion of lower symmetry was looked for, except any that an order of spins or orbitals brings, so the crystal may be unstable against one.", "The hull is built from a list of measured and predicted phases of these elements, in the same method. Most of those were relaxed by a learned potential and then loosely by DFT, which in a few left the potential's cell as it was.", "A label such as Rb1 counts that element's sites, in the structure's order.", "The formation energy is relative to bcc Rb, bcc K, graphite and O₂ molecules.", "Our list of phases has no other structure of this formula, so none was compared.", "The gap in r²SCAN is typically 20 to 30% too narrow, by our tests."], "structure": {"cell": {"a": 5.92, "c": 7.021}, "sites": [["Rb", "1a", 0, 0, 0], ["Rb", "2d", "1/3", "2/3", 0.2866], ["K", "1b", 0, 0, 0.5], ["C", "2d", "1/3", "2/3", 0.7339], ["O", "6i", 0.2073, 0.7927, 0.7323]], "relaxed_in": "r²SCAN", "before_relaxation": {"source": "a calculated one from the Alexandria database", "space_group": "P-3m1", "cell": {"a": 5.975, "c": 7.29}, "sites": [["Rb", "1a", 0, 0, 0], ["Rb", "2d", "1/3", "2/3", 0.2868], ["K", "1b", 0, 0, 0.5], ["C", "2d", "1/3", "2/3", 0.7343], ["O", "6i", 0.2071, 0.7929, 0.7331]]}}, "values": {"formation_energy_eV_per_atom": -1.889, "energy_above_hull_meV_per_atom": 3, "cohesive_energy_eV_per_atom": 4.84, "band_gap_eV": 4.0, "gap_is_direct": true, "least_direct_gap_eV": 4.0, "density_g_per_cm3": 3.24, "volume_Å3_per_atom": 17.76, "magnetic_order": "none", "dimensions_of_bonding": 3, "is_polar": false, "nearest_neighbours_Å": {"C–O": 1.29, "K–O": 2.68, "Rb–O": 2.84}, "neighbours": {"Rb1": "6 O at 2.84 Å [RbO₆ octahedron, angles 81 to 99°]", "Rb2": "9 O (6 at 2.99 and 3 at 3.39 Å) and 1 C at 3.14 Å [3 more C at 3.42 Å]", "K": "6 O at 2.68 Å [KO₆ octahedron, angles 87 to 93°]", "C": "3 O at 1.29 Å and 1 Rb at 3.14 Å", "O": "1 C at 1.29 Å, 1 K at 2.68 Å and 4 Rb (1 at 2.84, 2 at 2.99 and 1 at 3.39 Å)"}, "shortest_distances_of_other_pairs_Å": {"Rb–K": 3.51, "Rb–Rb": 3.97}, "lowest_mixture_of_other_formulas": [{"formula": "Rb2CO3", "space_group": "P2_1/c", "share_of_atoms": 0.75, "formation_energy_eV_per_atom": -1.885, "structure_is_from": "the Materials Project"}, {"formula": "K2CO3", "space_group": "P2_1/c", "share_of_atoms": 0.25, "formation_energy_eV_per_atom": -1.914, "structure_is_from": "the Materials Project"}], "energy_above_that_mixture_meV_per_atom": 3}, "notes_on_the_results": {"notes": ["No moments survive from a start with parallel spins.", "The band gap is direct, at Γ."]}, "run_times": {"relaxation_and_ground_state": ["The learned potential PET-MAD, first guess at the structure, which DFT may not use (12 atoms): 13 s on 4 vCPUs (AMD EPYC).", "r²SCAN single point, 2 runs (12 atoms): 13 s (4×4×4 k-mesh, spin-polarised) and 13 s (243 k-points) on 4 vCPUs (Intel Xeon).", "r²SCAN relaxation (12 atoms, 4×4×4 k-mesh, 6 steps): 12 s on 4 vCPUs (Intel Xeon).", "r²SCAN single point with band energies, 2 runs (12 atoms, 4×4×4 k-mesh): 7 s (bands at 7 k-points) and 12 s (bands at 38 k-points) on 4 vCPUs (Intel Xeon).", "Together these used 4.7 vCPU-minutes."]}}